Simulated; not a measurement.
{"material": "amorphous Si₈₁La₁₉ oxide", "family": "silicate glasses and oxynitrides", "design": {"base": "Si", "second": "La", "second_percent": 19, "third": null, "third_percent": 0, "fourth": null, "fourth_percent": 0, "nitrogen": 0}, "nominal_atomic_percent": {"La": 6.54, "O": 65.58, "Si": 27.88}, "method": "One cell of this glass, which learned potentials quenched from the melt and DFT then relaxed. One cell's values scatter about the glass's. Springs kept the hot anions from pairing. So fast a quench leaves more disorder than a real glass has, and the composition may really crystallise or unmix. VASP then calculated the cells in r²SCAN+rVV10 at one k-point, without spin. A cell counts as relaxed if no force is over 0.15 eV/Å. A learned potential proposes how the ions follow a strain or a field, and directions in which it slides are pinned. That can leave one cell's modulus a fifth too high. The moduli are Voigt's averages, an upper bound. Neighbours are counted within 1.32 times the cation's usual distance to its three nearest anions, and their means are over the cations. The mean bond length averages each kind of bond's median. The formation energy is from the elements' crystals and molecules, whose runs had their own cutoff and k-meshes, with no correction. The electrons' responses are plain r²SCAN's. The spectrum is of independent electrons on a finer mesh, with the empty bands raised by HSE06's shift. Tauc's line is fitted where α is 30,000 to 200,000 per cm, and no gap is given where it ends well below the cells' lowest transitions. The index is at 633 nm, from ε∞ in a finite field, with that spectrum's dispersion.", "check_against_measurements": {"summary": "Against measurements on dense films and bulk glasses of oxides and oxynitrides, this method's mean error, and its root-mean-square error in a change, were: density 1% low and 5% (45 cases); Young's modulus 18% low and 21% (29 cases); index 1% high and 3% (34 cases); dielectric constant κ 3% low and 37% (76 cases); Tauc gap 13% low and 23% (31 cases, and 1 with no value). Over amorphous materials of all sorts, they were 1% high and 2% for 50 bond lengths, and 1% high and 13% for 53 coordination numbers. No formation energy or thermal conductivity was compared.", "properties": {"density": {"bar": "met", "least_change_taken_as_resolved": "12%"}, "Young's modulus": {"bar": "missed, with an error in a change of 21% (23% among films), against a bar of 11% and 64% for predicting no change", "least_change_taken_as_resolved": "26%"}, "refractive index": {"bar": "missed, with an error in a change of 4.1% among films, against a bar of 3.5% and 19% for predicting no change", "least_change_taken_as_resolved": "7%"}, "dielectric constant κ": {"bar": "missed, with an error in a change of 37% (45% among films), against a bar of 15% and 90% for predicting no change", "least_change_taken_as_resolved": "45%"}, "Tauc gap": {"bar": "missed, with an error in a change of 23%, against a bar of 9% and 39% for predicting no change", "least_change_taken_as_resolved": "26%"}, "mean bond length": {"bar": "missed, with an error in a change of 2.7% among films, against a bar of 2% and 22% for predicting no change", "least_change_taken_as_resolved": "4%"}, "mean coordination number": {"bar": "missed, with an error in a change of 13% (15% among films), against a bar of 10% and 69% for predicting no change", "least_change_taken_as_resolved": "17%"}}}, "atoms_in_the_cell": {"La": 8, "O": 68, "Si": 28}, "density_g_per_cm3": 3.339, "youngs_modulus_gpa": 70.768, "mean_coordination": 4.722, "mean_bond_length_angstrom": 1.939, "formation_energy_ev_per_atom": -3.137, "static_dielectric_constant": 8.551, "refractive_index": 1.625, "tauc_gap_ev": 6.307, "bulk_modulus_gpa": 46.082, "shear_modulus_gpa": 28.443, "electronic_dielectric_constant": 2.607, "hse06_gap_between_levels_at_gamma_ev": 5.827, "failures": [], "structure_from_the_learned_potential": {"cubic_cell_side_angstrom": 11.411, "positions_angstrom": {"La": [[9.879, 6.673, 5.067], [5.042, 3.962, 5.455], [2.328, 1.782, 3.812], [9.54, 9.602, 11.217], [0.642, 4.147, 0.845], [7.278, 6.277, 7.859], [1.569, 0.962, 10.428], [11.264, 4.099, 7.812]], "O": [[8.856, 0.199, 8.301], [11.073, 4.911, 10.044], [4.477, 1.323, 10.774], [10.345, 11.305, 3.517], [3.661, 11.095, 3.9], [8.449, 5.223, 9.66], [1.701, 6.045, 0.537], [5.251, 8.237, 0.095], [8.526, 2.731, 7.907], [1.962, 9.831, 8.293], [4.351, 3.196, 8.992], [8.492, 1.7, 10.376], [2.384, 8.041, 10.208], [0.594, 7.626, 8.31], [7.346, 2.52, 2.704], [9.668, 4.001, 6.049], [6.804, 7.611, 9.526], [7.235, 4.388, 6.068], [8.133, 9.663, 3.833], [2.823, 1.34, 1.34], [3.103, 5.616, 5.864], [9.66, 3.766, 3.439], [7.472, 10.689, 6.118], [9.801, 6.57, 7.52], [1.413, 9.121, 5.846], [11.109, 2.204, 10.888], [5.719, 9.312, 4.896], [9.784, 9.184, 8.341], [2.561, 5.031, 8.446], [0.204, 2.419, 5.018], [5.082, 9.356, 2.467], [7.428, 9.717, 10.983], [9.098, 6.887, 2.991], [10.418, 8.869, 4.815], [5.551, 0.906, 1.663], [3.15, 7.499, 7.766], [1.333, 6.903, 4.282], [1.649, 2.587, 8.533], [6.402, 0.577, 4.109], [2.124, 4.303, 3.825], [0.59, 8.452, 0.611], [1.257, 9.277, 3.208], [7.68, 4.993, 2.002], [3.449, 8.468, 4.347], [5.002, 0.069, 6.335], [3.017, 8.21, 1.314], [3.587, 2.312, 6.089], [3.896, 10.532, 0.441], [0.266, 1.961, 2.298], [2.277, 0.161, 6.348], [9.775, 5.833, 0.663], [2.332, 3.424, 10.773], [7.736, 7.42, 0.674], [11.281, 10.97, 7.12], [6.677, 1.999, 6.282], [8.866, 1.987, 5.2], [10.013, 7.365, 10.04], [5.028, 5.576, 7.43], [3.808, 0.783, 8.416], [9.651, 0.615, 1.047], [10.204, 9.219, 2.177], [6.421, 1.385, 8.921], [0.525, 5.233, 5.936], [7.791, 7.924, 5.91], [9.268, 3.195, 0.979], [4.814, 2.656, 3.532], [10.957, 11.004, 9.773], [0.506, 10.939, 1.347]], "Si": [[1.751, 5.413, 4.91], [2.044, 8.241, 8.664], [8.447, 3.605, 2.33], [0.411, 9.401, 1.893], [4.879, 1.677, 9.276], [7.299, 9.293, 5.222], [9.731, 5.734, 10.423], [10.404, 7.684, 8.477], [10.148, 2.945, 4.824], [8.103, 3.005, 6.298], [6.768, 8.234, 10.978], [9.633, 1.932, 0.049], [2.754, 3.588, 9.225], [4.344, 9.101, 1.084], [8.521, 6.355, 1.625], [9.728, 9.765, 3.713], [10.898, 0.599, 2.157], [1.354, 10.362, 6.853], [8.042, 1.496, 8.847], [3.492, 5.959, 7.436], [1.961, 7.565, 0.287], [5.983, 1.678, 3.014], [10.235, 10.761, 8.337], [1.865, 8.431, 4.448], [3.682, 0.863, 6.775], [4.463, 9.704, 3.941], [4.195, 0.686, 0.839], [6.448, 0.471, 5.72]]}}, "structure_relaxed_by_dft": {"cubic_cell_side_angstrom": 11.408, "positions_angstrom": {"La": [[9.858, 6.669, 5.081], [5.037, 3.996, 5.428], [2.334, 1.79, 3.814], [9.534, 9.591, 11.222], [0.641, 4.128, 0.833], [7.267, 6.254, 7.884], [1.596, 0.928, 10.446], [11.256, 4.041, 7.797]], "O": [[8.862, 0.217, 8.294], [11.058, 4.885, 10.012], [4.46, 1.302, 10.772], [10.34, 11.31, 3.521], [3.659, 11.092, 3.902], [8.427, 5.23, 9.686], [1.682, 6.043, 0.527], [5.256, 8.235, 0.099], [8.529, 2.746, 7.899], [1.968, 9.851, 8.293], [4.343, 3.192, 9.003], [8.492, 1.719, 10.367], [2.38, 8.057, 10.207], [0.592, 7.651, 8.295], [7.369, 2.508, 2.672], [9.648, 4.004, 6.031], [6.811, 7.636, 9.511], [7.224, 4.395, 6.053], [8.126, 9.662, 3.847], [2.82, 1.331, 1.348], [3.075, 5.599, 5.881], [9.665, 3.766, 3.43], [7.472, 10.684, 6.134], [9.785, 6.565, 7.526], [1.412, 9.126, 5.851], [11.123, 2.175, 10.872], [5.716, 9.316, 4.911], [9.775, 9.186, 8.333], [2.552, 5.034, 8.462], [0.206, 2.419, 5.035], [5.082, 9.337, 2.479], [7.432, 9.728, 10.994], [9.104, 6.9, 2.985], [10.415, 8.872, 4.828], [5.557, 0.889, 1.665], [3.148, 7.504, 7.76], [1.332, 6.904, 4.288], [1.647, 2.576, 8.526], [6.427, 0.57, 4.105], [2.11, 4.301, 3.82], [0.585, 8.453, 0.616], [1.261, 9.279, 3.212], [7.7, 4.994, 1.976], [3.452, 8.46, 4.36], [5.001, 0.084, 6.321], [3.016, 8.189, 1.321], [3.586, 2.333, 6.09], [3.883, 10.519, 0.458], [0.266, 1.967, 2.302], [2.28, 0.172, 6.333], [9.798, 5.836, 0.66], [2.327, 3.403, 10.776], [7.751, 7.426, 0.66], [11.279, 10.988, 7.121], [6.684, 2.004, 6.282], [8.86, 1.983, 5.186], [10.027, 7.358, 10.035], [5.019, 5.57, 7.436], [3.803, 0.782, 8.408], [9.643, 0.619, 1.047], [10.2, 9.229, 2.186], [6.416, 1.388, 8.92], [0.497, 5.224, 5.927], [7.777, 7.905, 5.914], [9.303, 3.204, 0.964], [4.839, 2.649, 3.534], [10.958, 10.986, 9.777], [0.504, 10.944, 1.347]], "Si": [[1.732, 5.407, 4.911], [2.045, 8.257, 8.66], [8.463, 3.605, 2.308], [0.41, 9.404, 1.899], [4.872, 1.671, 9.279], [7.296, 9.29, 5.238], [9.736, 5.73, 10.417], [10.401, 7.689, 8.471], [10.145, 2.94, 4.813], [8.101, 3.013, 6.285], [6.77, 8.242, 10.971], [9.642, 1.928, 0.037], [2.745, 3.581, 9.227], [4.341, 9.086, 1.094], [8.539, 6.363, 1.614], [9.721, 9.768, 3.724], [10.89, 0.604, 2.157], [1.355, 10.375, 6.849], [8.035, 1.508, 8.839], [3.478, 5.956, 7.444], [1.953, 7.563, 0.285], [6.008, 1.669, 3.006], [10.23, 10.762, 8.337], [1.865, 8.432, 4.454], [3.682, 0.879, 6.767], [4.463, 9.701, 3.951], [4.196, 0.676, 0.848], [6.456, 0.475, 5.718]]}}, "run_times": ["melt and quench on the learned potential PET-MAD-S 1.6 (with VASP's single points, to correct its pressure), 6 runs (96 to 104 atoms): 3,174 to 5,737 s each on 4 vCPUs (AMD EPYC, Intel Xeon).", "r²SCAN+rVV10 relaxation in VASP, 6 runs (96 to 104 atoms): 253 to 920 s each on 16 vCPUs (AMD EPYC).", "r²SCAN response to a field in VASP, 4 runs (96 to 104 atoms): 1,295 to 2,227 s each on 16 vCPUs (AMD EPYC).", "r²SCAN response to a field in VASP (again, by damped steps, as the Born charges had missed their sum rule), 2 runs (99 atoms): 2,414 to 3,061 s each on 16 vCPUs (AMD EPYC).", "r²SCAN+rVV10 force constants in VASP, 4 runs (96 to 104 atoms): 592 to 886 s each on 16 vCPUs (AMD EPYC).", "r²SCAN+rVV10 elastic constants in VASP, 6 runs (96 to 104 atoms): 725 to 1,534 s each on 16 vCPUs (AMD EPYC, Intel Xeon).", "HSE06 levels in VASP, 4 runs (96 to 104 atoms): 158 to 246 s each on 16 vCPUs (AMD EPYC, Intel Xeon).", "r²SCAN optical spectrum in VASP, 4 runs (96 to 104 atoms): 501 to 967 s each on 16 vCPUs (AMD EPYC)."]}